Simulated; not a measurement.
{"formula": "Cs2NiAuBr6", "space_group": "I4/mmm", "property": "relaxed structure and formation energy", "method": {"name": "r²SCAN+U+rVV10 (U = 2.4 eV on Ni)", "program": "dft", "known_error": "On oxides and halides with a U in our tests, it missed measured formation enthalpies by 0.03 eV per atom and volumes by 2% on average. Its competing phases and elements may have used any of our builds. Put on one zero, their energies agreed within 0.13 meV per atom in nine of ten, but about one magnetic run in fifty ended in another state."}, "notes": ["A learned potential took the relaxation's first steps, and DFT finished it. No distortion of lower symmetry was looked for, except any that an order of spins or orbitals brings, so the crystal may be unstable against one.", "The values with spin–orbit coupling rest on a further run, with no atom moved and the spins started along c. All the others leave it out.", "The hull is built from a list of measured and predicted phases of these elements, in the same method. Most of those were relaxed by a learned potential and then loosely by DFT, which in a few left the potential's cell as it was.", "The energies of the metals with a U, and of O₂, F₂ and Cl₂, each have a shift that is fitted to measured formation enthalpies.", "A label such as Br1 counts that element's sites, in the structure's order.", "The formation energy is relative to bcc Cs, Ni's fitted energy, fcc Au and solid Br₂.", "Our list of phases has no other structure of this formula, so none was compared.", "Its gap is called direct or indirect in the zone of the magnetic cell, which is twice as large as the crystal's primitive cell and folds its bands.", "In our tests on five chlorides and bromides, the gap in r²SCAN with a U was up to 1.5 eV too narrow.", "r²SCAN+U+rVV10 can choose the wrong magnetic order, or give one to a crystal that really has none."], "caution": "Some of these results are doubtful; see the notes after them.", "structure": {"cell": {"a": 7.408, "c": 11.156}, "sites": [["Cs", "4d", 0, 0.5, 0.25], ["Ni", "2a", 0, 0, 0], ["Au", "2b", 0, 0, 0.5], ["Br", "4e", 0, 0, 0.2152], ["Br", "8h", 0.2547, 0.2547, 0]], "relaxed_in": "r²SCAN+U+rVV10 (U = 2.4 eV on Ni)", "before_relaxation": {"source": "a calculated one from the Open Quantum Materials Database", "space_group": "I4/mmm", "cell": {"a": 7.461, "c": 11.586}, "sites": [["Cs", "4d", 0, 0.5, 0.25], ["Ni", "2a", 0, 0, 0], ["Au", "2b", 0, 0, 0.5], ["Br", "4e", 0, 0, 0.2052], ["Br", "8h", 0.2532, 0.2532, 0]]}}, "values": {"formation_energy_eV_per_atom": -1.07, "energy_above_hull_meV_per_atom": 78, "band_gap_eV": 0.45, "gap_is_direct": true, "least_direct_gap_eV": 0.45, "density_g_per_cm3": 5.43, "volume_Å3_per_atom": 30.61, "magnetic_order": "antiferromagnetic", "kind_of_order_is_decided_in_this_method": true, "net_moment_μB_per_formula_unit": 0.0, "formation_energy_with_spin_orbit_eV_per_atom": -1.064, "band_gap_with_spin_orbit_eV": 0.45, "dimensions_of_bonding": 3, "is_polar": false, "nearest_neighbours_Å": {"Ni–Br": 2.4, "Au–Br": 2.57, "Cs–Br": 3.72}, "neighbours": {"Cs": "12 Br (4 at 3.72 and 8 at 3.83 Å) [CsBr₁₂ cuboctahedron]", "Ni": "6 Br (2 at 2.40 and 4 at 2.67 Å) [NiBr₆ octahedron, uneven bonds]", "Au": "6 Br (4 at 2.57 and 2 at 3.18 Å) [AuBr₄ square]", "Br1": "1 Ni at 2.40 Å, 1 Au at 3.18 Å (Ni–Br–Au 180°) and 4 Cs at 3.72 Å", "Br2": "1 Au at 2.57 Å, 1 Ni at 2.67 Å (Au–Br–Ni 180°) and 4 Cs at 3.83 Å"}, "lowest_mixture_of_other_formulas": [{"formula": "CsAuBr3", "space_group": "I4/mmm", "share_of_atoms": 0.5, "formation_energy_eV_per_atom": -1.028, "structure_is_from": "the Materials Project"}, {"formula": "CsNiBr3", "space_group": "P6_3/mmc", "share_of_atoms": 0.5, "formation_energy_eV_per_atom": -1.27, "structure_is_from": "the Materials Project"}], "energy_above_that_mixture_meV_per_atom": 78}, "notes_on_the_results": {"notes": ["Through its 6 Br, Ni shares corners with 6 Au. Through its 6 Br, Au shares corners with 6 Ni. That count leaves out Cs.", "Occupations of the d shells' natural orbitals, out of 1 for each spin, with U = 2.4 eV on Ni: Ni, majority 1.00 × 3, 0.99, 0.97 and minority 1.00 × 3, 0.28, 0.19.", "The electrons with a U may settle in several states, and this is the lowest that a search found in this cell."]}, "run_times": {"relaxation_and_ground_state": ["The learned potential PET-OMat, first guess at the structure, which DFT may not use (10 atoms): 11 s on 4 vCPUs (AMD EPYC).", "r²SCAN+U+rVV10 single point, 8 runs: from 10 s (10 atoms, 4×4×4 k-mesh, spin-polarised, light settings) to 30 s (10 atoms, 5×5×5 k-mesh, spin-polarised) on 4 vCPUs (Intel Xeon), summing to 2.6 min.", "r²SCAN+U+rVV10 single point, 5 runs (spin-polarised): from 16 s (20 atoms, 32 k-points, light settings) to 47 s (40 atoms, 16 k-points, light settings) on 16 vCPUs (Intel Xeon), summing to 2.4 min.", "r²SCAN+U+rVV10 relaxation (10 atoms, 75 k-points, spin-polarised, 7 steps): 24 s on 16 vCPUs (Intel Xeon).", "r²SCAN+U+rVV10 search for the lowest filling of the orbitals (20 atoms, 4 k-points, spin-polarised, light settings): 73 s on 4 vCPUs (Intel Xeon).", "r²SCAN+U+rVV10 single point with band energies, 3 runs (20 atoms, spin-polarised): from 23 s (36 k-points, bands at 12 k-points) to 48 s (64 k-points, bands at 30 k-points) on 16 vCPUs (Intel Xeon), summing to 1.9 min.", "r²SCAN+U+rVV10+SOC single point with band energies (20 atoms, 36 k-points, bands at 12 k-points): 66 s on 16 vCPUs (Intel Xeon).", "Together these used 1.8 vCPU-hours."]}}